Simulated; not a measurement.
{"formula": "Sc3CrO6", "space_group": "R-3", "property": "the optical frequencies, with the atoms that move in each", "method": {"name": "lattice dynamics at Γ, starting from the crystal as relaxed in LAK", "program": "VASP 6.6.1", "run_in": "LAK", "as_run": ["VASP calculated the vibrations at Γ from displacements in LAK, for the relaxed crystal, in its magnetic order."], "in_general": "The harmonic frequencies at the zone centre of the primitive cell are calculated in the ground state's own method and magnetic order, for a metal or an insulator. They leave out the longitudinal shift, anharmonicity and the rest of the zone, so they can't show that a crystal is stable. Against 15 or more crystals' measurements, r²SCAN's and HSE06's highest frequency was typically 2 or 3% off, more if soft. Our DFT code gives the force constants, or VASP the forces on displaced atoms, from which our own scripts take them. The scripts impose the crystal's symmetry and the acoustic sum rule, and find the modes."}, "notes": ["VASP calculated the vibrations at Γ from displacements in LAK, for the relaxed crystal, in its magnetic order."], "structure": {"cell": {"a": 8.836, "c": 10.304}, "sites": [["Sc", "18f", 0.0423, 0.2669, 0.2054], ["Cr", "3a", 0, 0, 0], ["Cr", "3b", 0, 0, 0.5], ["O", "18f", 0.0249, 0.2089, 0.4009], ["O", "18f", 0.0272, 0.1866, 0.8783]], "relaxed_in": "LAK", "starting_structure": "a calculated one from the Alexandria database"}, "values": {"lowest_optical_vibration_at_Γ_in_cm⁻¹": 168, "highest_vibration_at_Γ_without_the_longitudinal_shift_in_cm⁻¹": 694}, "notes_on_the_results": {"notes": ["Optical vibrations at Γ in cm⁻¹, each with the element that has the largest share of its kinetic energy: 168 (×2, 58% Sc), 177 (53% Sc), 217 (92% Sc), 223 (×2, 41% Sc), 238 (×2, 90% Sc), 244 (65% Sc), 255 (94% Sc), 274 (×2, 52% O), 288 (60% Cr), 312 (×2, 46% O), 317 (×2, 64% O), 320 (66% O), 326 (×2, 44% Sc), 338 (52% O), 349 (69% O), 363 (×2, 55% O), 367 (×2, 65% O), 379 (89% O), 390 (×2, 66% Sc), 400 (91% O), 401 (70% O), 402 (×2, 64% O), 417 (62% O), 418 (×2, 85% O), 432 (×2, 60% O), 436 (85% O), 447 (97% O), 466 (×2, 76% O), 472 (63% O), 509 (×2, 95% O), 530 (75% O), 533 (×2, 91% O), 565 (×2, 99% O), 599 (96% O), 633 (×2, 91% O), 634 (×2, 97% O), 663 (96% O), 694 (97% O). In a polar crystal these are the transverse frequencies.", "Each element's frequency in cm⁻¹, if one of its atoms moved in every primitive cell, all in step, with the other atoms held, as a root mean square over sites and directions: Sc 307, Cr 339 and O 463. The root mean square of all the frequencies at Γ, with the three acoustic ones as zero, is 410 cm⁻¹."]}, "run_times": {"this_calculation": ["VASP, LAK forces in one displaced cell for Γ phonons, 22 runs (20 atoms, 54 k-points, spin-polarised): 7.8 to 16 min each on 16 vCPUs, summing to 3.9 h."]}}